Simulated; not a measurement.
{"material": "amorphous Co₆₁B₂₀P₁₉", "nominal_atomic_percent": {"B": 20.0, "Co": 61.0, "P": 19.0}, "how_its_cells_were_made": "The learned potential PET-OMat-S 1.0 cooled 4 melts of about 100 atoms (starting temperature 2400 to 2500 K) at 67 to 69 K/ps, with its pressure corrected to DFT's, to 45% of their starting temperature, and then to 300 K in a few ps. VASP, in r²SCAN at one k-point, with collinear spin from a ferromagnetic start, then relaxed each glass's atoms and volume at 0 K. So fast a quench leaves more disorder than a real glass has, and the composition may really crystallise or unmix.", "cell": "Number 3 of 4. One cell's values scatter about the glass's.", "atoms_in_the_cell": {"B": 20, "Co": 61, "P": 19}, "structure": {"method": "A learned potential's quench, relaxed in r²SCAN by VASP.", "cubic_cell_side_angstrom": 9.922, "positions_angstrom": {"B": [[9.45, 5.0, 0.81], [4.43, 4.21, 6.93], [0.2, 2.23, 0.13], [3.33, 9.54, 7.63], [1.76, 2.21, 8.8], [0.0, 0.47, 7.4], [8.81, 3.7, 3.25], [7.25, 3.37, 8.24], [0.56, 1.24, 1.64], [5.53, 1.26, 6.5], [6.74, 0.2, 9.76], [7.18, 1.69, 8.76], [3.66, 2.2, 9.24], [6.31, 8.48, 9.14], [5.65, 7.36, 0.51], [3.46, 3.84, 4.02], [7.35, 5.16, 8.57], [0.47, 5.15, 5.31], [9.17, 8.86, 9.75], [6.81, 0.46, 1.69]], "Co": [[1.7, 9.75, 6.39], [5.17, 9.4, 0.91], [8.12, 0.08, 3.14], [2.96, 4.04, 8.44], [6.32, 1.31, 4.51], [3.18, 0.16, 9.54], [0.77, 0.37, 9.37], [6.46, 4.41, 6.78], [4.11, 0.09, 5.73], [1.65, 7.68, 2.99], [4.37, 2.58, 5.46], [4.31, 3.59, 0.55], [7.88, 7.74, 4.4], [8.52, 1.04, 0.62], [3.58, 7.42, 1.3], [5.36, 0.17, 8.22], [4.7, 5.02, 4.99], [5.45, 7.37, 4.94], [9.08, 9.62, 5.67], [6.25, 6.82, 7.33], [0.12, 8.43, 7.86], [8.49, 4.02, 5.19], [3.64, 6.1, 7.1], [2.96, 7.81, 5.2], [0.7, 3.99, 9.27], [1.91, 6.78, 9.17], [1.53, 5.63, 1.51], [7.55, 2.39, 2.44], [3.14, 1.59, 7.46], [6.05, 1.91, 0.51], [4.4, 7.83, 8.87], [9.18, 2.11, 8.3], [0.64, 0.82, 3.69], [2.54, 4.03, 6.01], [0.12, 3.39, 1.78], [4.57, 0.25, 3.14], [8.56, 5.78, 6.94], [0.43, 7.2, 5.38], [7.53, 8.56, 0.98], [0.02, 9.26, 1.69], [0.09, 1.91, 5.97], [6.54, 9.33, 6.14], [8.12, 3.56, 0.1], [5.89, 7.39, 2.5], [8.05, 7.33, 8.85], [8.0, 9.78, 8.21], [5.13, 2.9, 2.91], [2.36, 0.02, 1.96], [2.87, 2.01, 3.43], [1.13, 5.48, 7.21], [7.06, 4.8, 3.18], [5.28, 5.19, 8.81], [7.43, 1.88, 6.65], [0.84, 3.42, 4.18], [2.13, 2.27, 0.82], [3.9, 5.08, 2.4], [7.15, 5.88, 0.68], [9.57, 7.0, 0.91], [2.17, 5.61, 4.2], [9.66, 5.52, 3.36], [5.28, 2.67, 8.0]], "P": [[2.15, 3.8, 2.42], [6.28, 9.11, 3.88], [9.76, 5.98, 8.91], [8.05, 6.72, 2.46], [4.05, 1.43, 1.4], [8.18, 7.95, 6.73], [9.78, 8.65, 3.79], [4.64, 8.17, 6.75], [3.89, 6.92, 3.45], [1.9, 7.56, 7.05], [9.74, 3.78, 7.02], [1.69, 8.39, 0.63], [3.54, 5.6, 0.15], [6.25, 4.04, 1.26], [6.31, 3.47, 4.75], [7.0, 5.86, 5.23], [2.18, 1.85, 5.46], [2.59, 9.63, 4.1], [8.56, 1.81, 4.39]]}}, "density": {"method": "The volume that VASP's r²SCAN gave after the learned potential's quench.", "known_error": "Against 31 measured amorphous metals it was 3% high on average, and its root-mean-square error in a change was 9%.", "g_per_cm3": 7.48}}